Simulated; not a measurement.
{"formula": "BaCeCrN4", "space_group": "P2_1/m", "property": "spin–orbit splittings at the band edges", "method": {"name": "r²SCAN with spin–orbit coupling", "program": "dft", "known_error": "In our tests on 11 semiconductors with no atom heavier than tellurium, r²SCAN's split-off energies were typically 5% under the measured ones (in Carrier and Wei, arXiv:cond-mat/0403409), while its gaps are usually too narrow, and its spin splittings have had only one test against measurement (Sakano et al., arXiv:1205.3005)."}, "notes": ["The bands, and so the gap, were made self-consistent with spin–orbit coupling, with no atom moved.", "The crystal has an inversion, which with time reversal keeps every level twofold, so no band's spins are split.", "Coordinates of k are in the reciprocal axes of the conventional cell.", "The remaining notes are on the crystal's structure and ground state.", "The gap in r²SCAN is typically 20 to 30% too narrow, by our tests."], "values": {"r²SCAN_gap_without_the_coupling_eV": 1.37, "r²SCAN_gap_with_the_coupling_eV": 1.32, "valence_top_at": "near k = (0, 0.37, 0)", "conduction_bottom_at": "zone-boundary point k = (0.5, 0, 0)", "valence_spin_splitting_meV": 0, "valence_spin_splitting_coefficient_α_eV_Å": 0, "conduction_spin_splitting_meV": 0, "conduction_spin_splitting_coefficient_α_eV_Å": 0}, "structure": {"cell": {"a": 5.817, "b": 5.62, "c": 7.403, "beta": 107.29}, "sites": [["Ba", "2e", 0.2165, 0.25, 0.426], ["Ce", "2e", 0.2729, 0.25, 0.9479], ["Cr", "2e", 0.7318, 0.25, 0.828], ["N", "2e", 0.9212, 0.25, 0.0505], ["N", "2e", 0.9217, 0.25, 0.6867], ["N", "4f", 0.4589, 0.5091, 0.1999]], "relaxed_in": "r²SCAN", "starting_structure": "a calculated one from the Alexandria database"}, "ground_state": {"method": "r²SCAN", "program": "dft", "energy_above_hull_meV_per_atom": 8, "magnetic_order": "none"}, "notes_on_the_results": {"notes": ["Without the coupling, neither edge is a threefold level that lies clear of the other bands, so no split-off energy is given."]}, "run_times": {"this_property": ["r²SCAN+SOC single point with band energies (14 atoms, 36 k-points, with a search for the band edges over many further k-points): 14 s on 16 vCPUs (AMD EPYC)."]}}